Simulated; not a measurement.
{"property": "capture of carriers at a defect's level", "host": "Hf₀.₅Zr₀.₅O₂ in hafnia's polar orthorhombic form, with Hf and Zr in alternate (001) planes", "formula": "HfZrO4", "space_group": "Pc", "defect": "Al on a site of Zr next to N on a site of O", "symbol": "Al_Zr–N_O", "level": "(+1/0)", "lies_on": "site 1 of O's 4 kinds (1 Hf and 2 Zr at a mean 2.11 Å in the crystal)", "method": "Every value is calculated by DFT, and not measured, in our plane-wave PAW DFT code. Each is under its method's name: the screened hybrid HSE06; DD-r²SCAN, which is r²SCAN with a share of 1/ε∞ = 0.205 of unscreened exact exchange; the middle-range hybrid HISS; or plain r²SCAN, whose gap is too narrow. The cell has 144 sites, on r²SCAN's lattice, with one mean-value k-point and smooth cutoffs centred on 510 eV (HSE06 and HISS) and 540 eV (DD-r²SCAN and r²SCAN). Each charge's start came from a search of many sites, shapes and spins in r²SCAN and HSE06, on an earlier build. HSE06 relaxed those starts. To find two states that a downhill path joins, one charge's structure is then given the other charge and relaxed. Each method relaxed both states at those spins, and followed each along the line through the minima, with closed shells kept unpolarised. Lower electronic states were searched for at both minima's structures, and not at the other points. The points take a looser SCF tolerance than the default, which moved a test's energy by under 0.2 meV. Where the carrier leaves its orbital on the defect, the difference of the two curves is extended as a straight line. Levels have Kumagai and Oba's correction (Phys. Rev. B 89, 195205), and count from that method's own band edges. The ions beyond the cell are added, as a second vibration that a point charge displaces, to the relaxation energies, Huang–Rhys factors, light, barriers and cross-sections. Cross-sections follow Alkauskas, Yan and Van de Walle (Phys. Rev. B 90, 075202), on each method's anharmonic curves. All take HSE06's electron–phonon coupling with the bands within 26 meV of the edge, uncorrected for the cell's charge, and a point charge's Sommerfeld factor at HSE06's harmonic mean mass. That analysis is by our own code. There is no spin–orbit coupling, dispersion term, vibrational entropy or narrowing of the gap by vibrations.", "lab_check": {"result": "This kind missed most of the marks that were set before it was compared with measurements. Only its levels passed. The figures are HSE06's, mostly for Si, Ge and GaN, and no gate oxide or silicon nitride was checked.", "levels": "Passed in HSE06 and DD-r²SCAN, and missed in the other two. 55 of 57 were found, and missed by 0.13 eV on average (10% of the gap), and by up to 0.67. DD-r²SCAN's missed by 0.13, HISS's by 0.18 and r²SCAN's by 0.28. Differences within a host missed by 0.14 eV, which is 90% of their mean size, though those over 0.2 eV had the right sign in 93% of pairs. The only three in oxides (Ga₂O₃ and ZnO) were all about 0.4 eV too shallow (34 to 71% of their depth). HSE06's gaps of GaN and AlN are 8% too narrow, and the other hybrids' 5 to 16% too wide. Oxides' gaps may be further off.", "relaxation_energies": "Missed. 20 were too large by 0.17 eV on average (53% of the measured mean), as an offset and not a factor, and the other hybrids' were larger still. In GaN about 0.07 eV of that comes from how the measured ones are defined. Changes within a host were good to 28%, and those over 0.1 eV had the right sign in 96% of pairs. Ten phonon energies were 37% too low, largely as they leave out the ions beyond the cell.", "light": "Missed. All 16 energies were too low, by 0.45 eV on average (17%; DD-r²SCAN's missed by 12% and HISS's by 11%) and by up to 1.3 in ZnO, though changes over 0.2 eV within a host all had the right sign. Ten widths in GaN were within 11% on average, but their order was unreliable.", "cross_sections": "Missed badly. 30 of 44 got a value. The 16 that release under three times their relaxation energy were off by a median factor of 10, and by up to 10⁵. The other 14 were off by a median factor of about 6,000, and by up to 10¹⁰ or more, nearly all too low, as were all 7 at attractive centres.", "barriers": "Missed. The cross-sections' own had a value for only 11, which missed by 0.02 eV on average, or as much as their size. Of the 16 classical barriers on the curves, 8 were under 0.1 eV, and the rest were 0.12 to 2.3 eV. So a high barrier or a small cross-section here doesn't show that the real capture is slow."}, "known_error": "A random sample, of 69 levels of 25 defects, was repeated in HSE06 in a cell about twice as large, at one k-point. In gaps over 2 eV the levels moved by 0.3% of the gap on average, the relaxation energies by 1.5% of their mean and the barriers by 5% of theirs. In narrower gaps those were 1.3%, 7% and 27%, the last mostly in a few cases. Cross-sections typically moved under twofold, but at worst by over 10⁵ (in Ge). By the later, fuller set of those repeats, about one in nine distances between the minima, and one in seven Huang–Rhys factors, moved by 10% or more. Searching 26 crossings in all coordinates changed their barriers by about 20% of their mean, and lowered 5 by over 0.1 eV. In a small cell, VASP's HSE06 repeated 172 sums of the two relaxation energies to 0.3% of their mean in the wider gaps, and to 0.5% in the narrower. In one more it ended in another electronic state, and was 55% higher. A barrier that rests on an extended curve is rough. Searching 61 defects again, with three times the random moves, found a lower state at 7 of their 183 stable charges (4%).", "definitions": "Q is the mass-weighted distance along the straight line from the higher charge's minimum (x = 0) to the lower's (x = 1). A charge's relaxation energy is its energy at the other's structure above its own minimum. Its phonon energy is from the cell's curvature along Q about that minimum, and its Huang–Rhys factor counts the phonons in its relaxation. A barrier on the curves is the least classical energy at which the two states meet, with the carrier at its band's edge. Tunnelling or a crossing off the line can make a real activation energy far lower, and a repulsive centre's field adds to it. Marcus's is (released − λ)²/4λ, for the mean relaxation energy λ, where the two are within twofold. A capture is inverted if it releases more than the final charge's relaxation energy. Light's energies are vertical ones, between the level and that band's edge. They're given where they lie in the gap and both charges keep the carrier on the defect, and don't show that it glows. A width is at half height, for a Gaussian. It takes one vibration along the line for all those in the cell, and so is narrower than they would give wherever soft and stiff ones both take part. A cross-section is for direct capture by many phonons alone, into one final structure, and is the coefficient over √(3kT/m), with the density-of-states mass. It leaves out capture through excited or hydrogen-like states, other vibrations, Auger capture and light, so a real one can be far larger. The carrier is taken to be in its band, though many oxides trap holes by themselves. A host's atom between the sites, with an empty site beside it, has sometimes just swung aside by about 1 Å, with its bonds whole. A small v is a vacancy.", "notes_with_values_in_HSE06_unless_they_name_another_method": ["In this host HSE06 traps a hole with no defect, about 0.35 eV from its band's edge. So a defect binds one only by as much as its level is deeper than that.", "Some of these results are doubtful; see the notes after them."], "band_gap_eV": {"HSE06": 5.62, "DD-r²SCAN": 6.33, "HISS": 6.49, "r²SCAN": 4.47}, "level_above_valence_band_eV": {"HSE06": 2.03, "DD-r²SCAN": 2.44, "HISS": 2.69, "r²SCAN": 1.25}, "distance_between_the_minima_u½Å": {"HSE06": 2.97, "DD-r²SCAN": 2.98, "HISS": 3.01, "r²SCAN": 2.88}, "longest_move_of_an_atom_Å": {"HSE06": 0.17, "DD-r²SCAN": 0.17, "HISS": 0.18, "r²SCAN": 0.17}, "part_of_each_relaxation_energy_from_ions_beyond_the_cell_eV": 0.29, "states": [{"charge": 1, "net_spin_μB": 1, "structure_in_HSE06": "One O lies between the sites, with 1 N at 1.38 Å, 1 Al at 1.91 Å, 1 Hf at 2.38 Å and 6 O at 2.64 to 3.06 Å. One Al lies 0.49 Å from a 7-fold site of Zr, with 5 O at 1.80 to 1.98 Å. One N lies 0.46 Å from a 3-fold site of O, with 1 O at 1.38 Å, 1 Zr at 2.22 Å and 2 Hf at 2.26 to 2.84 Å. A 3-fold site of O is empty, 1.03 Å from the O, 2.46 Å from the Al and 2.34 Å from the N.", "relaxation_energy_eV": {"HSE06": 1.42, "DD-r²SCAN": 1.49, "HISS": 1.58, "r²SCAN": 1.22}, "phonon_energy_meV": {"HSE06": 34, "DD-r²SCAN": 35, "HISS": 35, "r²SCAN": 33}, "Huang_Rhys_factor": {"HSE06": 37.0, "DD-r²SCAN": 38.0, "HISS": 40.0, "r²SCAN": 31.0}}, {"charge": 0, "net_spin_μB": 0, "structure_in_HSE06": "One Al lies 0.44 Å from a 7-fold site of Zr, with 5 O at 1.87 to 2.02 Å and 1 N at 2.09 Å. One N lies 0.40 Å from a 3-fold site of O, with 1 O at 1.51 Å, 1 Al at 2.09 Å, 1 Zr at 2.13 Å and 2 Hf at 2.20 to 2.87 Å. Those two atoms are 2.09 Å apart. Of the host's other atoms, these have drawn apart: Zr–O from 2.16 to 3.17 Å.", "relaxation_energy_eV": {"HSE06": 1.36, "DD-r²SCAN": 1.4, "HISS": 1.44, "r²SCAN": 1.29}, "phonon_energy_meV": {"HSE06": 33, "DD-r²SCAN": 34, "HISS": 34, "r²SCAN": 33}, "Huang_Rhys_factor": {"HSE06": 36.0, "DD-r²SCAN": 37.0, "HISS": 38.0, "r²SCAN": 34.0}}], "electron_capture": {"reaction": "Al_Zr–N_O(+1) + e⁻ → Al_Zr–N_O(0)", "centre": "attractive", "energy_released_eV": {"HSE06": 3.59, "DD-r²SCAN": 3.9, "HISS": 3.8, "r²SCAN": 3.21}, "Marcus's_barrier_eV": {"HSE06": 0.87, "DD-r²SCAN": 1.04, "HISS": 0.87, "r²SCAN": 0.76}, "emitted_light_eV": {"HSE06": 2.23, "DD-r²SCAN": 2.5, "HISS": 2.36, "r²SCAN": 1.93}, "its_width_at_0_K_eV": {"HSE06": 0.55, "DD-r²SCAN": 0.56, "HISS": 0.56, "r²SCAN": 0.54}, "absorbed_light_that_frees_the_carrier_eV": {"HSE06": 5.0, "DD-r²SCAN": 5.38, "HISS": 5.38, "r²SCAN": 4.44}, "doubts_on_the_cross_section": "An attractive centre often captures much faster through its hydrogen-like states.", "direct_multiphonon_cross_section_at_300_K_cm²": {"HSE06": 4.8e-24, "DD-r²SCAN": "under 1e-24", "HISS": 1e-24, "r²SCAN": 5.4e-22}, "in_HSE06": {"coupling_eV_per_u½Å": 0.027, "coupling_taken_at": "Al_Zr–N_O(0)", "Sommerfeld_factor_at_300_K": 9.2, "coefficient_at_300_K_cm³_per_s": 4.2e-17, "cross_section_cm²": {"150 K": "under 1e-24", "450 K": 1.1e-22}, "its_activation_energy_near_300_K_eV": 0.17}}, "hole_capture": {"reaction": "Al_Zr–N_O(0) + h⁺ → Al_Zr–N_O(+1)", "centre": "neutral", "energy_released_eV": {"HSE06": 2.03, "DD-r²SCAN": 2.44, "HISS": 2.69, "r²SCAN": 1.25}, "barrier_rests_on_an_extended_curve_in": "HSE06, DD-r²SCAN and HISS", "barrier_on_the_curves_eV": {"HSE06": 0.08, "r²SCAN": 0.0}, "Marcus's_barrier_eV": {"HSE06": 0.08, "DD-r²SCAN": 0.17, "HISS": 0.23, "r²SCAN": 0.0}, "emitted_light_eV": {"HSE06": 0.61, "DD-r²SCAN": 0.95, "HISS": 1.11}, "its_width_at_0_K_eV": {"DD-r²SCAN": 0.57, "HISS": 0.61}, "absorbed_light_that_frees_the_carrier_eV": {"HSE06": 3.39, "DD-r²SCAN": 3.83, "HISS": 4.13, "r²SCAN": 2.54}, "doubts_on_the_cross_section": "With the coupling at Al_Zr–N_O(0) instead, HSE06 gives 2.8e-16 cm². A value over 1.7e-14 cm² passes what s-wave scattering allows at 300 K, so it only shows that the capture is very fast.", "direct_multiphonon_cross_section_at_300_K_cm²": {"HSE06": 2.9e-15, "DD-r²SCAN": 2.7e-16, "HISS": 1e-16, "r²SCAN": 2.2e-14}, "its_range_among_the_hybrids_in_decades": 1.5, "in_HSE06": {"coupling_eV_per_u½Å": 0.028, "coupling_taken_at": "Al_Zr–N_O(+1)", "Sommerfeld_factor_at_300_K": 1.0, "coefficient_at_300_K_cm³_per_s": 2.2e-08, "cross_section_cm²": {"150 K": 2.4e-15, "450 K": 3.6e-15}, "its_activation_energy_near_300_K_eV": 0.01}}, "agreement_between_methods": {"the_level_lies": {"in the gap's lower half": "HSE06, DD-r²SCAN, HISS and r²SCAN"}, "the_lower_barrier_on_the_curves_is": {"the hole's": "HSE06, DD-r²SCAN, HISS and r²SCAN"}, "the_electron's_capture_is": {"inverted": "HSE06, DD-r²SCAN, HISS and r²SCAN"}, "the_hole's_capture_is": {"inverted": "HSE06, DD-r²SCAN, HISS and r²SCAN"}, "range_of_λ_among_the_hybrids_as_percent_of_its_mean": 9}, "atoms_in_HSE06": {"orbital_that_takes_the_carrier": "By Löwdin's projections at x = 0.5 and one k-point, which can make like atoms differ, it has 60% on N1 (mostly p) and 11% on O1 (mostly p), and 1% on the half of the atoms that is furthest from the defect.", "bonds_and_near_distances_that_change_most_Å_from_+1_to_0": ["Al1–N1 2.370 → 2.087", "Hf1–O1 2.379 → 2.233", "O1–N1 1.379 → 1.512", "O10–Hf2 2.272 → 2.386", "O9–Zr1 2.147 → 2.247", "Zr1–N1 2.217 → 2.125"], "columns": "atom | place at x = 0, in Å from the defect's middle | move to x = 1, in Å | moments at x = 0 and 1, in μB | Bader charges likewise", "nearest_atoms": ["O1 | 0.13 -0.26 -0.28 | 0.14 -0.06 -0.02 | 0.14 0.00 | -0.95 -1.04", "Al1 | 0.07 1.25 0.88 | -0.12 -0.11 -0.06 | 0.03 0.00 | 2.58 2.58", "N1 | -1.24 -0.26 -0.39 | 0.01 0.08 0.10 | 0.63 0.00 | -0.58 -1.11", "O2 | 1.49 1.99 1.70 | -0.06 -0.03 -0.06 | 0.00 0.00 | -1.50 -1.49", "O3 | -1.07 2.37 1.84 | -0.04 -0.04 -0.02 | 0.00 0.00 | -1.48 -1.47", "O4 | -0.38 0.04 2.29 | 0.01 -0.02 0.08 | 0.01 0.00 | -1.47 -1.47", "O5 | -0.77 2.21 -0.62 | 0.02 0.10 -0.03 | 0.03 0.00 | -1.47 -1.47", "Zr1 | -2.49 -1.83 0.56 | 0.08 0.08 -0.03 | 0.03 0.00 | 2.71 2.70", "Hf1 | 0.46 -1.73 -2.13 | -0.02 0.04 0.07 | 0.02 0.00 | 2.77 2.78", "O6 | 1.79 -2.79 -0.75 | 0.02 -0.03 0.01 | 0.00 0.00 | -1.40 -1.40", "Hf2 | -2.05 1.00 -2.07 | 0.04 -0.03 0.09 | 0.01 0.00 | 2.75 2.75", "Zr2 | 2.98 -1.74 0.61 | -0.01 0.01 -0.01 | 0.00 0.00 | 2.71 2.71", "O7 | -0.84 -2.74 -0.77 | 0.03 -0.06 0.02 | 0.03 0.00 | -1.37 -1.38", "O8 | 3.57 -0.04 -0.24 | 0.00 0.00 0.00 | 0.00 0.00 | -1.37 -1.37", "O9 | -3.71 -3.09 1.80 | 0.00 0.01 -0.01 | 0.00 0.00 | -1.38 -1.39", "O10 | -3.68 1.99 -3.31 | -0.02 0.02 0.00 | 0.00 0.00 | -1.39 -1.38"]}, "curves_in_HSE06": {"columns": "x | Q in u½Å | the cell's energy in eV above its own minimum, of Al_Zr–N_O(+1) | of Al_Zr–N_O(0). Brackets mark a point that the curve leaves out, as one charge's electrons are changing their state there or before it, and a dash one that wasn't obtained.", "points": ["-1.46 | -4.33 | 2.593 | 6.000", "-1.07 | -3.17 | 1.398 | 4.340", "-0.70 | -2.08 | 0.602 | 2.989", "0.00 | 0.00 | 0.000 | 1.070", "0.25 | 0.74 | 0.075 | 0.611", "0.50 | 1.49 | 0.296 | 0.276", "0.75 | 2.23 | 0.655 | 0.070", "1.00 | 2.97 | 1.134 | 0.000", "1.71 | 5.07 | (2.713) | 0.617", "2.05 | 6.09 | – | 1.424", "2.38 | 7.09 | – | 2.633"]}, "host_crystal": {"primitive_cell_Å": ["0.0000 5.0511 0.0000", "-0.0077 0.0000 5.0781", "5.2654 0.0000 -0.0080"], "supercell_matrix": [[-2, 1, -1], [1, -2, -1], [-1, -2, 1]], "nearest_image_Å": 12.5, "means_over_directions_in_r²SCAN": {"optical_permittivity": 4.88, "static_permittivity": 23.6, "mean_longitudinal_optical_phonon_meV": 83}, "masses_of_one_band_and_valley_in_HSE06": {"electron": {"density_of_states": 1.8, "harmonic_mean": 1.8}, "hole": {"density_of_states": 2.5, "harmonic_mean": 1.7}}}, "notes_on_the_results": {"notes_with_values_in_HSE06_unless_they_name_another_method": ["This Al_Zr–N_O(+1) lies 0.46 eV above the lowest that was found at that charge, and so is metastable. The level between the two charges' lowest states is at 2.49 eV from the valence band's edge.", "Al_Zr–N_O(0) is never the lowest charge (a negative U), by at least 0.06 eV: +1 and -1 are equal at 2.44 eV from the valence band's edge."]}, "run_times": ["HSE06 relaxation and search for lower electronic states in our DFT code, 4 runs (144 atoms): 34 to 48 s each on one H100.", "HSE06 in our DFT code: both charges' relaxations, the points of both curves, and the searches for lower electronic states (144 atoms): 238 s on one H100.", "HSE06 relaxation of the perfect supercell, and band edges in the primitive cell, in our DFT code (144 atoms): 24 s on one H200.", "HSE06 electron–phonon couplings with the band edges in our DFT code (144 atoms): 159 s on one H100.", "DD-r²SCAN in our DFT code: both charges' relaxations, the points of both curves, and the searches for lower electronic states (144 atoms): 349 s on one H100.", "DD-r²SCAN relaxation of the perfect supercell, and band edges in the primitive cell, in our DFT code (144 atoms): 24 s on one H200.", "HISS in our DFT code: both charges' relaxations, the points of both curves, and the searches for lower electronic states (144 atoms): 344 s on one H100.", "HISS relaxation of the perfect supercell, and band edges in the primitive cell, in our DFT code (144 atoms): 34 s on one H200.", "r²SCAN in our DFT code: both charges' relaxations, the points of both curves, and the searches for lower electronic states (144 atoms): 1,266 s on 32 vCPUs (AMD EPYC 9755).", "r²SCAN relaxation of the perfect supercell, and band edges in the primitive cell, in our DFT code (144 atoms): 17 s on 32 vCPUs (AMD EPYC)."]}